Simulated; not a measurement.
{"formula": "C12H15ClO3", "space_group": "P2_1", "property": "refractive index and optical absorption", "method": {"name": "r²SCAN+rVV10 by independent particles, moved to HSE06's gap, without excitons, local fields, phonons or spin–orbit coupling", "program": "dft", "known_error": "In our tests on three crystals of molecules or rare-gas atoms the refractive index was 6 to 9% too high, partly because their relaxed cells are denser than the measured ones."}, "notes": ["The onsets rest on HSE06's gap, which is too narrow in such crystals, and leave out excitons, which lower a real edge and so take back much of that error, or reverse it. In our two tests, that gap lay 0.3 and 0.4 eV above the measured edge of absorption.", "The remaining notes are on the crystal's structure and ground state.", "In a crystal of molecules, the gap in r²SCAN+rVV10 was typically 35 to 45% narrower than by G₀W₀ in our tests."], "structure": {"cell": {"a": 6.279, "b": 9.375, "c": 8.829, "beta": 90.4}, "sites": [["C", "2a", 0.0008, 0, 0.3774], ["C", "2a", 0.0572, 0.1475, 0.314], ["C", "2a", 0.1022, 0.145, 0.1437], ["C", "2a", 0.1704, 0.0611, 0.8275], ["C", "2a", 0.1849, 0.899, 0.3867], ["C", "2a", 0.2516, 0.2059, 0.3982], ["C", "2a", 0.2885, 0.9082, 0.0569], ["C", "2a", 0.304, 0.0635, 0.107], ["C", "2a", 0.3361, 0.0216, 0.9444], ["C", "2a", 0.3977, 0.9585, 0.4314], ["C", "2a", 0.4435, 0.1092, 0.3705], ["C", "2a", 0.4951, 0.1079, 0.2011], ["H", "2a", 0.0339, 0.6002, 0.9185], ["H", "2a", 0.042, 0.221, 0.7277], ["H", "2a", 0.0514, 0.5133, 0.5046], ["H", "2a", 0.0782, 0.7184, 0.668], ["H", "2a", 0.1296, 0.4492, 0.6847], ["H", "2a", 0.1207, 0.2556, 0.1065], ["H", "2a", 0.133, 0.8584, 0.0485], ["H", "2a", 0.2195, 0.2123, 0.5195], ["H", "2a", 0.2851, 0.3138, 0.3581], ["H", "2a", 0.4173, 0.8377, 0.0901], ["H", "2a", 0.3715, 0.5366, 0.822], ["H", "2a", 0.3969, 0.9632, 0.5559], ["H", "2a", 0.4181, 0.6505, 0.5675], ["H", "2a", 0.4556, 0.7156, 0.8324], ["H", "2a", 0.4801, 0.3813, 0.6003], ["O", "2a", 0.0564, 0.9742, 0.7651], ["O", "2a", 0.1622, 0.7699, 0.3662], ["O", "2a", 0.1636, 0.2, 0.8007], ["Cl", "2a", 0.407, 0.5296, 0.1382]], "relaxed_in": "r²SCAN+rVV10", "starting_structure": "a measured one from the Crystallography Open Database"}, "values": {"refractive_index_at_long_wavelengths": 1.67, "electronic_permittivity": 2.78, "refractive_index_at_589_nm": 1.68, "refractive_index_at_589_nm_by_polarisation": {"at 6° from c": 1.66, "nearly perpendicular to the bc plane": 1.68, "along b": 1.71}, "birefringence_at_long_wavelengths": 0.045, "birefringence_at_589_nm": 0.047, "abbe_number": 57, "onset_of_direct_absorption_at_1_per_μm_eV": 5.43, "onset_above_band_gap_eV": 0.06, "onset_of_direct_absorption_at_10_per_μm_eV": 6.47, "direct_absorption_at_589_nm_per_μm": 0, "efficiency_of_an_ideal_solar_cell_0.5_μm_thick_by_direct_absorption_percent": 0.0}, "ground_state": {"method": "r²SCAN+rVV10", "program": "dft", "energy_above_hull_meV_per_atom": 169, "magnetic_order": "none"}, "notes_on_the_results": {"notes": ["Every transition is moved up by 1.19 eV, which makes the least direct gap 5.37 eV, as in HSE06. That is also its band gap.", "The transition across r²SCAN+rVV10's least direct gap, at Γ, is weak: its Kane energy 2|p|²/m is 0.06 eV, as a mean over polarisations. The first transition at that point whose mean Kane energy is 1 eV or more lies 1.82 eV higher.", "Some polarisation reaches 1 per μm at 5.40 eV, and at 5.62 eV all of them do, a spread of 0.22 eV. The first polarisation lies at 11° from c and the last at 12° from a, 89° apart.", "Up to 12 eV, the mean ε₂, smoothed by 0.1 eV, has peaks of 0.53 at 6.5 eV, 1.5 at 7.7 eV and 1.8 at 8.4 eV.", "The remaining notes are on the crystal's structure and ground state.", "Its volume ends 7% smaller than in the measured structure from which it began. The calculation leaves out thermal and zero-point expansion."]}, "run_times": {"this_property": ["HSE06 single point with band energies (62 atoms, 12 k-points, bands at 6 k-points): 49 s on 16 vCPUs (Intel Xeon).", "r²SCAN+rVV10 single point with independent-particle optics (62 atoms, 45 k-points, 224 bands, k·p interpolation between the k-points): 73 s on 16 vCPUs (Intel Xeon).", "r²SCAN+rVV10 single point with independent-particle optics (62 atoms, 45 k-points, 1 k-point for the optics, 89 empty bands): 42 s on 16 vCPUs (Intel Xeon).", "Together these used 44 vCPU-minutes."]}}